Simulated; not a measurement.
{"formula": "SrNb4O6", "space_group": "P4/mmm", "property": "lattice thermal conductivity", "of": {"temperature_K": 300}, "method": {"name": "the phonons' Boltzmann equation with three-phonon, four-phonon and isotope scattering but none by electrons, and wave-like tunnelling between branches, on forces from r²SCAN", "program": "The DFT code, phono3py 4.13 and FourPhonon 1.3, with our own scripts for the force constants", "known_error": "In our test on six metals, against the lattice's part in published calculations that have the electrons' scattering, three came within 15% and three were about 2 to 4 times too high, and four carbides and nitrides that we checked for their high values were 4 to 9 times too high."}, "notes": ["The crystal is taken as perfectly ordered, and any mixing of its elements on one kind of site, as in a solid solution, would usually lower the conductivity, and greatly if their masses differ widely.", "The conductivity is a mean over directions, for the perfect lattice as it is at 0 K, whether or not that survives to this temperature.", "The force constants were fitted to the forces in 62 randomly displaced supercells, without the long-range forces of Born charges, which need a gap.", "In r²SCAN the crystal has no gap, or one of under 0.1 eV. Heat that electrons carry, which is most of a good metal's, is left out, and so is their scattering of phonons. In our test, InAs, InSb and black phosphorus, whose calculated gaps are under 0.1 eV, came within 13% of their measured conductivities. Cu, TiC and θ-TaN came within 15% of the lattice's part in published calculations that have that scattering, but W was 4 times as high. Al was about 2 to 3.5 times as high as published even without it. TiN, HfN, TaC and NbC, which were checked for their high values, were 4 to 9 times as high as published lattice parts.", "The strongest bonds set the cubic forces' share, which says little of a loosely held atom.", "The carriers' medians are weighted by the heat that each mode carries, and that of the free path needn't be the product of the other two. These medians follow whichever modes still carry the heat, so more scattering can raise them.", "The carriers' speed along a direction is only its part that way, and the figures that name no direction are of the mean.", "Branches are counted from the lowest at each wavevector.", "The phonons' mesh has 243 wavevectors, and a listed mode's share of the heat is that of all its equivalent wavevectors together. The modes nearest Γ also stand for the longer waves that the mesh misses, so their shares, and those of the lowest frequencies, depend on the mesh.", "Tunnelling between branches is in the conductivity, and is left out of the shares of the heat and of the medians. Tunnelling isn't calculated again for any figure in grains, with one isotope or without four-phonon scattering.", "The grains' walls are taken to scatter every phonon.", "The heat capacity and the diffusivity too are the vibrations' alone.", "The supercells' electrons are smeared by 0.2 eV, which weakens any anomaly that comes from the Fermi surface.", "Wavevectors q are in the reciprocal axes of the conventional cell."], "caution": "Some of these results are doubtful; see the notes after them.", "values": {"conductivity_W_per_m_K": 5.3, "conductivity_by_axis_W_per_m_K": {"a": 6.9, "b": 6.9, "c": 1.9}, "isotopically_pure_conductivity_W_per_m_K": 5.3, "conductivity_in_100_nm_grains_W_per_m_K": 4.6, "lattice_thermal_diffusivity_mm2_per_s": 2.0, "isochoric_heat_capacity_MJ_per_m3_K": 2.6, "heat_carriers": {"median_free_path_nm": 8.5, "median_speed_km_per_s": 2.8, "median_lifetime_ps": 3.4, "percent_of_heat_capacity_that_carries_half_the_heat": 4.8}, "heat_carriers_along_the_best_direction": {"median_speed_km_per_s": 2.3, "median_lifetime_ps": 3.2, "percent_of_heat_capacity_that_carries_half_the_heat": 3.1}, "heat_carriers_along_the_worst_direction": {"median_speed_km_per_s": 2.5, "median_lifetime_ps": 9.6, "percent_of_heat_capacity_that_carries_half_the_heat": 0.11}, "frequency_below_which_heat_is_carried_cm-1": {"50%": 201, "90%": 562}, "percent_of_heat_by_frequency_cm-1": {"0 to 100": 26, "100 to 200": 23, "200 to 300": 27, "300 to 400": 7, "400 to 500": 0, "500 to 600": 14, "over 600": 3}, "percent_of_heat_by_branch": {"1": 7, "2": 8, "3": 2, "4": 0, "5": 4, "6": 1, "7 to 66": 78}, "modes_that_carry_the_most_heat": [{"branch": 2, "at": "q = (1/9, 0, 0)", "equivalent_wavevectors": 4, "frequency_cm-1": 35, "speed_km_per_s": 3.7, "lifetime_ps": 27, "percent_of_heat": 3.9}, {"branch": 5, "at": "q = (0, 0, 1/3)", "equivalent_wavevectors": 2, "frequency_cm-1": 49, "speed_km_per_s": 6.5, "lifetime_ps": 21, "percent_of_heat": 3.3}, {"branch": 1, "at": "q = (1/9, 0, 0)", "equivalent_wavevectors": 4, "frequency_cm-1": 33, "speed_km_per_s": 3.7, "lifetime_ps": 16, "percent_of_heat": 2.3}, {"branch": 1, "at": "q = (1/9, 0, 1/3)", "equivalent_wavevectors": 8, "frequency_cm-1": 42, "speed_km_per_s": 3.4, "lifetime_ps": 12, "percent_of_heat": 2.3}, {"branch": 8, "at": "q = (2/9, 1/9, 1/3)", "equivalent_wavevectors": 16, "frequency_cm-1": 103, "speed_km_per_s": 4.2, "lifetime_ps": 4.9, "percent_of_heat": 1.9}, {"branch": 2, "at": "q = (1/9, 0, 1/3)", "equivalent_wavevectors": 8, "frequency_cm-1": 48, "speed_km_per_s": 3.4, "lifetime_ps": 9.6, "percent_of_heat": 1.9}, {"branch": 27, "at": "q = (2/9, 1/9, 1/3)", "equivalent_wavevectors": 16, "frequency_cm-1": 225, "speed_km_per_s": 3.0, "lifetime_ps": 8.1, "percent_of_heat": 1.5}, {"branch": 9, "at": "q = (1/9, 0, 1/3)", "equivalent_wavevectors": 8, "frequency_cm-1": 89, "speed_km_per_s": 4.2, "lifetime_ps": 4.1, "percent_of_heat": 1.2}], "heat_capacity_weighted_anharmonic_linewidth_percent_of_frequency": 2.8, "that_linewidth_without_four_phonon_scattering_percent": 1.7, "cubic_forces_at_classical_thermal_displacements_percent_of_harmonic": 14, "four_phonon_percent_of_heat_carrying_phonons_scattering": 15, "tunnelling_percent_of_conductivity": 8}, "structure": {"cell": {"a": 4.172, "c": 16.238}, "sites": [["Sr", "2g", 0, 0, 0.125], ["Nb", "1c", 0.5, 0.5, 0], ["Nb", "1d", 0.5, 0.5, 0.5], ["Nb", "2h", 0.5, 0.5, 0.2485], ["Nb", "4i", 0, 0.5, 0.3685], ["O", "2e", 0, 0.5, 0.5], ["O", "2f", 0, 0.5, 0], ["O", "2g", 0, 0, 0.3738], ["O", "2h", 0.5, 0.5, 0.119], ["O", "4i", 0, 0.5, 0.2378]], "relaxed_in": "r²SCAN", "starting_structure": "a calculated one from the Materials Project"}, "ground_state": {"method": "r²SCAN", "program": "dft", "energy_above_hull_meV_per_atom": 12, "magnetic_order": "none"}, "notes_on_the_results": {"notes": ["The conductivity would be 22% higher without four-phonon scattering, and 2% lower in the relaxation-time approximation.", "Our own correction for the longest sound waves, which phono3py's mesh samples poorly, gives 7% of the conductivity.", "In its harmonic spectrum, by frozen waves, a mode at Γ or on the zone's boundary is too soft, beside the calculation's noise, to be sure of its frequency or that it's real.", "The remaining notes are on the crystal's structure and ground state.", "Another structure of this formula, in space group P4/mmm too but with its atoms arranged differently, lies 7 meV per atom below the crystal."]}, "run_times": {"this_property": ["Drawing of randomly displaced supercells: 2 s on 4 vCPUs (AMD EPYC).", "r²SCAN single point, 66 runs: from 30 s (66 atoms, 24 k-points) to 3.4 min (110 atoms, 24 k-points) on 16 vCPUs, summing to 85 min.", "phono3py and FourPhonon, phonon Boltzmann transport with three-phonon scattering and randomly sampled four-phonon processes, after a fit of force constants to given forces (22 atoms, 243 three-phonon q-points): 3.5 min on 16 vCPUs (AMD EPYC).", "Together these used 24 vCPU-hours."]}}